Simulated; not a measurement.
{"formula": "La6CoRh2Au", "space_group": "R3", "property": "plasma frequency and Fermi velocity", "method": {"name": "r²SCAN", "program": "The DFT code and BoltzTraP2 26.3.1", "known_error": "In our tests on 28 metals, its plasma frequencies missed the measured ones by 13% in the median and were mostly too high, most of all in the magnets Fe and FeSn, at 1.7 and 2.6 times the measured."}, "notes": ["BoltzTraP2 interpolated the bands from 980 irreducible k-points. The sums over the Fermi surface are at 300 K, without spin–orbit coupling. The plasma frequency is Drude's, unscreened. All electrons are taken to have one mean free path λ, which isn't calculated. Correlations that make electrons heavier are left out.", "The remaining notes are on the crystal's structure and ground state.", "r²SCAN puts the magnetic metals Cr, Fe and Co too low in energy beside many of their compounds, so one that has been made can seem unstable, most of all where that element is among its competing phases."], "structure": {"cell": {"a": 7.183, "c": 19.945}, "sites": [["La", "9b", 0.0022, 0.6518, 0], ["La", "9b", 0.0065, 0.364, 0.1743], ["Co", "3a", 0, 0, 0.5944], ["Rh", "3a", 0, 0, 0.2427], ["Rh", "3a", 0, 0, 0.7499], ["Au", "3a", 0, 0, 0.0925]], "relaxed_in": "r²SCAN", "starting_structure": "a calculated one from the Alexandria database"}, "values": {"plasma_frequency_eV": 2.07, "rms_fermi_velocity_1e5_m_per_s": 2.33, "resistivity_times_mean_free_path_1e-16_ohm_m2": 30.6, "lowest_plasma_frequency_eV": 1.96, "highest_plasma_frequency_eV": 2.27, "resistivity_times_mean_free_path_along_best_axis_1e-16_ohm_m2": 24.9, "resistivity_times_mean_free_path_along_worst_axis_1e-16_ohm_m2": 34.5}, "ground_state": {"method": "r²SCAN", "program": "dft", "energy_above_hull_meV_per_atom": 102, "magnetic_order": "none"}, "notes_on_the_results": {"notes": ["The plasma frequency is 1.96 eV in the ab plane and 2.27 along c, with a root mean square of 2.07. On their own k-mesh, these sums have 0.90 states per eV and atom at the Fermi level.", "The resistivity times λ is 34.5 × 10⁻¹⁶ Ω m² in the ab plane and 24.9 along c, with a harmonic mean of 30.6."]}, "run_times": {"this_property": ["r²SCAN single point with band energies, 7 runs (10 atoms, 196 k-points): from 24 s (bands at 56 k-points) to 88 s (bands at 980 k-points) on 16 vCPUs (AMD EPYC), summing to 7.0 min.", "BoltzTraP2, band interpolation and Boltzmann transport, 4 runs (10 atoms): from 3 s (6 bands, 56 irreducible k-points) to 7 s (7 bands, 980 irreducible k-points) on 4 vCPUs (AMD EPYC), summing to 17 s.", "Together these used 1.9 vCPU-hours."]}}